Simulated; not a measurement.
{"formula": "Sr4PSe2Br", "space_group": "P2/m", "property": "spin–orbit splittings at the band edges", "method": {"name": "r²SCAN with spin–orbit coupling", "program": "dft", "known_error": "In our tests on 11 semiconductors with no atom heavier than tellurium, r²SCAN's split-off energies were typically 5% under the measured ones (in Carrier and Wei, arXiv:cond-mat/0403409), while its gaps are usually too narrow, and its spin splittings have had only one test against measurement (Sakano et al., arXiv:1205.3005)."}, "notes": ["The bands, and so the gap, were made self-consistent with spin–orbit coupling, with no atom moved.", "The crystal has an inversion, which with time reversal keeps every level twofold, so no band's spins are split."], "caution": "The crystal's structure or ground state is in some doubt; see the notes after the results.", "structure": {"cell": {"a": 7.626, "b": 4.434, "c": 7.641, "beta": 108.88}, "sites": [["Sr", "2m", 0.2571, 0, 0.7717], ["Sr", "2n", 0.243, 0.5, 0.233], ["P", "1a", 0, 0, 0], ["Se", "1e", 0.5, 0.5, 0], ["Se", "1g", 0.5, 0, 0.5], ["Br", "1f", 0, 0.5, 0.5]], "relaxed_in": "r²SCAN+rVV10", "starting_structure": "a calculated one from the Alexandria database"}, "values": {"r²SCAN_gap_without_the_coupling_eV": 1.13, "r²SCAN_gap_with_the_coupling_eV": 1.12, "valence_top_at": "Γ", "conduction_bottom_at": "Γ", "valence_spin_splitting_meV": 0, "valence_spin_splitting_coefficient_α_eV_Å": 0, "conduction_spin_splitting_meV": 0, "conduction_spin_splitting_coefficient_α_eV_Å": 0}, "ground_state": {"method": "r²SCAN+rVV10", "program": "dft", "energy_above_hull_meV_per_atom": 32, "magnetic_order": "none"}, "notes_on_the_results": {"notes": ["Without the coupling, neither edge is a threefold level that lies clear of the other bands, so no split-off energy is given.", "The remaining notes are on the crystal's structure and ground state.", "At its size, the gap in r²SCAN+rVV10 is typically 20 to 40% too narrow, by our tests, and can be under half the real one."]}, "run_times": {"this_property": ["r²SCAN single point, 2 runs (8 atoms): 9 s (36 k-points) and 21 s (144 k-points) on 4 vCPUs (Intel Xeon).", "r²SCAN single point with band energies, 2 runs (8 atoms, 36 k-points): 8 s (bands at 21 k-points) and 12 s (bands at 108 k-points) on 4 vCPUs (AMD EPYC).", "r²SCAN+SOC single point with band energies (8 atoms, 36 k-points, with a search for the band edges over many further k-points): 11 s on 16 vCPUs (Intel Xeon).", "Together these used 6.3 vCPU-minutes."]}}